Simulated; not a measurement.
{"material": "amorphous Zr₅₉Ta₃₆W₅", "family": "amorphous metals", "design": {"base": "Zr", "second": "W", "second_percent": 5, "third": "Ta", "third_percent": 36, "fourth": null, "fourth_percent": 0}, "nominal_atomic_percent": {"Ta": 36.0, "W": 5.0, "Zr": 59.0}, "method": "One cell of this glass, which learned potentials quenched from the melt and DFT then relaxed. One cell's values scatter about the glass's. So fast a quench leaves more disorder than a real glass has, and the composition may really crystallise or unmix. VASP then calculated the cells in r²SCAN at one k-point, without spin. A cell counts as relaxed if no force is over 0.15 eV/Å. For the moduli, our DFT code relaxed the atoms of this cell further, to a tolerance of 0.01 eV/Å, in r²SCAN at one k-point, at VASP's volume and with spin treated as in VASP. Atoms moved by up to 0.81 Å, so the moduli are of a slightly different structure from the other values'. Our DFT code then relaxed the atoms again under each of six strains, at ±1%. A cell gives no moduli if an atom then moves by over 0.15 Å. One k-point is coarse for a metal, so a finer mesh could move the moduli either way. The moduli are Voigt's averages, an upper bound. Neighbours are counted within the mean of their solid-angle shells, and their means are over the atoms. The mean bond length averages each kind of bond's median. The formation energy is from the elements' crystals and molecules, whose runs had their own cutoff and k-meshes, with no correction.", "check_against_measurements": {"summary": "Against measurements on amorphous metals, this method's mean error, and its root-mean-square error in a change, were: density 3% high and 9% (31 cases); Young's modulus 9% low and 17% (58 cases, and 2 with no value). Over amorphous materials of all sorts, they were 1% high and 2% for 50 bond lengths, and 1% high and 13% for 53 coordination numbers. No formation energy or thermal conductivity was compared. Magnetisations were compared almost only for alloys rich in Fe, Co and Ni. The spins start parallel, so a dilute alloy can keep a moment here and really be no ferromagnet, as Co₄₅Y₅₅ did, with 0.12 T. Moduli for which DFT relaxed the atoms under strain, as here, weren't compared with measurements. In those that were, a learned potential proposed how the atoms shift, which relaxes them less fully, and so gives stiffer values. So this record's method is probably further below measured moduli, on average, than that comparison shows.", "properties": {"density": {"bar": "missed, with an error in a change of 9%, against a bar of 5.5% and 80% for predicting no change", "least_change_taken_as_resolved": "10%"}, "Young's modulus": {"bar": "unchecked", "least_change_taken_as_resolved": "22%"}}}, "atoms_in_the_cell": {"Ta": 36, "W": 5, "Zr": 59}, "density_g_per_cm3": 10.072, "youngs_modulus_gpa": 58.116, "mean_coordination": 12.56, "mean_bond_length_angstrom": 3.114, "formation_energy_ev_per_atom": 0.2, "bulk_modulus_gpa": 115.89, "shear_modulus_gpa": 20.515, "failures": [], "structure_from_the_learned_potential": {"cubic_cell_side_angstrom": 12.857, "positions_angstrom": {"Ta": [[3.421, 0.633, 10.822], [5.22, 9.44, 3.366], [10.429, 3.126, 10.023], [8.947, 4.406, 4.972], [9.854, 8.654, 11.018], [5.649, 2.184, 11.769], [12.145, 10.85, 4.739], [9.371, 5.237, 2.046], [10.722, 7.641, 1.664], [3.262, 9.783, 1.328], [12.256, 7.482, 12.078], [8.545, 8.837, 8.618], [8.64, 1.554, 4.712], [10.154, 11.253, 8.996], [5.066, 10.771, 5.884], [8.221, 8.132, 0.175], [12.387, 11.249, 7.423], [0.957, 7.404, 1.842], [12.175, 8.191, 4.137], [6.327, 0.311, 6.067], [6.422, 9.444, 10.606], [0.835, 8.807, 6.502], [10.399, 0.275, 11.236], [6.024, 12.375, 10.995], [0.403, 2.764, 1.108], [3.425, 3.477, 7.083], [6.735, 4.816, 3.345], [9.422, 7.02, 4.507], [7.259, 7.637, 2.68], [7.016, 5.706, 0.617], [3.931, 10.677, 11.525], [9.939, 5.785, 12.108], [5.111, 5.011, 11.422], [8.155, 1.17, 10.215], [1.837, 4.717, 2.446], [3.743, 8.424, 5.728]], "W": [[3.763, 1.27, 5.675], [4.148, 7.171, 10.204], [8.503, 11.084, 11.108], [8.563, 6.496, 7.075], [12.116, 5.266, 1.026]], "Zr": [[7.963, 3.68, 11.739], [12.608, 10.099, 1.744], [5.705, 1.764, 3.529], [6.436, 3.281, 6.119], [1.07, 6.663, 9.66], [0.794, 0.09, 3.531], [7.965, 0.432, 0.287], [1.389, 11.683, 9.791], [4.275, 11.93, 8.475], [9.706, 10.686, 0.705], [11.708, 0.974, 8.63], [1.844, 12.25, 0.343], [9.3, 11.707, 5.965], [2.336, 5.914, 12.585], [8.809, 1.356, 7.504], [7.204, 11.461, 8.365], [11.204, 2.667, 3.221], [7.415, 6.703, 10.447], [7.192, 11.833, 3.459], [1.996, 9.604, 3.81], [4.845, 3.963, 1.346], [4.749, 0.167, 0.771], [2.824, 1.897, 2.748], [10.109, 12.709, 3.044], [0.348, 1.511, 11.127], [2.897, 6.389, 7.524], [12.722, 4.465, 11.295], [0.442, 3.956, 8.2], [5.69, 8.373, 7.975], [8.05, 2.736, 2.006], [8.174, 4.16, 8.612], [3.976, 12.057, 3.555], [11.932, 0.153, 0.867], [11.694, 0.832, 5.694], [4.006, 4.363, 4.449], [10.574, 2.799, 0.143], [1.138, 3.094, 5.152], [10.528, 6.239, 9.217], [10.792, 3.575, 6.88], [6.44, 10.487, 0.673], [9.486, 9.665, 3.428], [5.059, 7.843, 12.765], [6.144, 6.494, 5.438], [1.918, 1.247, 7.976], [2.863, 9.222, 8.747], [2.945, 3.881, 9.877], [4.101, 6.872, 2.687], [1.795, 8.919, 11.837], [12.267, 8.957, 9.221], [2.131, 11.562, 6.215], [10.58, 8.977, 6.555], [11.972, 10.749, 11.565], [5.569, 1.909, 8.759], [1.724, 6.41, 4.797], [5.48, 5.201, 8.435], [2.809, 2.718, 12.61], [7.495, 9.134, 5.616], [11.973, 6.356, 6.592], [11.906, 5.372, 3.747]]}}, "structure_relaxed_by_dft": {"cubic_cell_side_angstrom": 12.832, "positions_angstrom": {"Ta": [[3.37, 0.73, 10.642], [5.2, 9.434, 3.297], [10.226, 3.316, 10.135], [9.047, 4.319, 4.969], [9.83, 8.554, 11.066], [5.483, 2.583, 11.062], [12.178, 10.821, 4.761], [9.509, 4.959, 2.162], [10.501, 7.522, 1.617], [3.211, 9.804, 1.29], [12.208, 7.514, 12.107], [8.532, 8.764, 8.6], [8.83, 1.446, 4.915], [10.096, 11.182, 9.068], [5.064, 10.727, 5.802], [7.986, 8.43, 0.092], [12.252, 11.256, 7.434], [0.85, 7.387, 1.857], [12.13, 8.199, 4.099], [6.43, 0.174, 5.883], [6.322, 9.413, 10.514], [0.849, 8.801, 6.54], [10.303, 0.307, 11.235], [5.952, 12.447, 10.856], [0.546, 2.739, 0.95], [3.429, 3.421, 7.021], [6.883, 4.784, 3.331], [9.368, 6.939, 4.506], [7.287, 7.719, 2.764], [7.227, 5.966, 0.694], [3.871, 10.704, 11.415], [9.854, 5.738, 12.117], [4.92, 5.192, 11.653], [8.071, 1.377, 10.328], [1.817, 4.687, 2.513], [3.781, 8.427, 5.795]], "W": [[3.852, 1.208, 5.593], [4.124, 7.145, 10.16], [8.334, 11.093, 11.083], [8.529, 6.401, 7.113], [12.1, 5.215, 1.024]], "Zr": [[7.697, 3.604, 12.336], [12.526, 10.02, 1.645], [5.739, 1.731, 3.436], [6.52, 3.187, 6.049], [1.138, 6.612, 9.764], [0.907, 12.712, 3.367], [7.902, 0.419, 0.283], [1.447, 11.63, 9.606], [4.201, 11.802, 8.369], [9.704, 10.634, 0.618], [11.653, 1.036, 8.693], [1.888, 12.336, 0.213], [9.324, 11.588, 5.991], [2.156, 5.891, 12.675], [8.823, 1.187, 7.647], [7.148, 11.377, 8.336], [11.548, 2.602, 3.167], [7.37, 6.605, 10.498], [7.268, 11.813, 3.31], [2.026, 9.566, 3.787], [4.878, 4.032, 1.419], [4.772, 0.539, 0.614], [2.794, 1.932, 2.877], [10.258, 12.647, 3.08], [0.438, 1.505, 11.034], [2.878, 6.272, 7.526], [12.607, 4.486, 11.21], [0.397, 3.969, 8.174], [5.715, 8.26, 7.98], [8.38, 2.367, 2.381], [7.963, 3.969, 8.811], [4.06, 12.028, 3.402], [11.94, 0.159, 0.824], [11.786, 0.895, 5.744], [4.09, 4.384, 4.452], [10.544, 2.773, 0.176], [1.153, 3.274, 5.227], [10.487, 6.276, 9.214], [10.594, 3.629, 7.096], [6.211, 10.69, 0.55], [9.521, 9.664, 3.413], [5.025, 7.954, 12.775], [6.165, 6.447, 5.467], [1.828, 1.228, 7.835], [2.841, 9.13, 8.709], [2.913, 3.892, 9.828], [4.115, 6.879, 2.627], [1.781, 8.915, 11.863], [12.171, 8.866, 9.217], [2.132, 11.491, 6.158], [10.548, 8.888, 6.541], [11.989, 10.905, 11.372], [5.481, 1.617, 8.395], [1.775, 6.482, 4.795], [5.451, 4.991, 8.539], [2.899, 2.83, 12.542], [7.45, 9.106, 5.558], [11.995, 6.34, 6.615], [11.898, 5.426, 3.819]]}}, "run_times": ["tight r²SCAN relaxation in our DFT code, 5 runs (100 atoms): 47 to 161 s each on 16 vCPUs (AMD EPYC).", "r²SCAN relaxations in our DFT code at a strain of each sign, 25 runs (100 atoms): 74 to 199 s each on 16 vCPUs (AMD EPYC, Intel Xeon)."]}